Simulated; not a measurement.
{"material": "amorphous Si₆₀Ca₃₀Al₁₀ oxide", "nominal_atomic_percent": {"Al": 3.77, "Ca": 11.32, "O": 62.26, "Si": 22.64}, "how_its_cells_were_made": "The learned potential PET-MAD-S 1.6 cooled 6 melts of about 101 atoms (starting temperature 3800 to 4200 K) at 84 to 93 K/ps, with its pressure corrected to DFT's, to 45% of their starting temperature, and then to 300 K in a few ps. VASP, in r²SCAN+rVV10 without spin, then relaxed each glass's atoms and volume at 0 K. Springs kept the hot anions from pairing. So fast a quench leaves more disorder than a real glass has, and the composition may really crystallise or unmix.", "cell": "Number 5 of 5. One cell's values scatter about the glass's.", "atoms_in_the_cell": {"Al": 4, "Ca": 11, "O": 63, "Si": 23}, "structure": {"method": "A learned potential's quench, last relaxed in r²SCAN+rVV10 by our DFT code.", "cubic_cell_side_angstrom": 11.148, "positions_angstrom": {"Al": [[5.1, 10.35, 3.12], [8.82, 10.09, 8.81], [10.24, 6.56, 10.15], [8.08, 3.7, 7.9]], "Ca": [[10.77, 2.26, 6.31], [4.67, 5.46, 4.9], [2.04, 6.52, 6.87], [8.28, 4.39, 0.22], [9.07, 9.99, 3.0], [7.01, 6.96, 3.17], [5.34, 0.75, 9.85], [4.18, 7.53, 1.12], [7.58, 8.05, 6.44], [2.07, 9.5, 4.4], [3.99, 4.61, 9.42]], "O": [[9.4, 2.46, 8.22], [6.9, 5.04, 4.57], [9.67, 0.66, 5.24], [5.78, 7.52, 5.01], [1.48, 0.38, 3.94], [1.76, 2.59, 10.71], [1.54, 0.57, 9.07], [3.59, 2.4, 8.85], [7.98, 0.43, 9.33], [0.88, 9.33, 1.68], [8.47, 6.5, 10.47], [1.67, 9.2, 8.59], [1.66, 6.94, 2.47], [2.27, 0.27, 0.68], [0.61, 7.2, 4.86], [2.75, 8.98, 11.05], [3.37, 9.61, 2.38], [10.35, 7.83, 2.91], [7.34, 3.22, 6.45], [9.38, 2.09, 10.99], [6.87, 5.11, 1.6], [0.95, 2.94, 8.3], [10.63, 4.81, 9.87], [8.25, 9.31, 1.12], [4.16, 2.06, 0.5], [2.19, 2.44, 2.21], [4.81, 6.18, 2.75], [10.46, 10.26, 9.37], [7.27, 2.41, 4.0], [9.29, 3.86, 4.74], [2.38, 5.35, 4.72], [6.55, 1.97, 1.56], [0.26, 10.94, 7.0], [4.62, 9.93, 4.8], [4.06, 10.36, 9.11], [10.7, 9.38, 5.05], [5.34, 8.53, 7.19], [4.54, 0.9, 2.87], [6.29, 7.99, 11.13], [10.44, 7.13, 8.5], [4.51, 5.26, 0.33], [5.91, 10.63, 0.36], [6.23, 6.68, 8.92], [4.78, 3.61, 2.52], [3.75, 7.68, 9.13], [11.1, 4.95, 7.21], [0.26, 2.69, 3.99], [5.84, 8.87, 2.28], [3.19, 8.04, 5.74], [11.07, 7.17, 0.38], [1.94, 5.31, 8.87], [6.87, 10.98, 3.35], [8.54, 5.36, 7.76], [9.65, 6.91, 6.0], [0.05, 1.24, 1.78], [4.35, 5.92, 7.32], [8.53, 8.23, 4.39], [8.78, 1.03, 2.26], [7.44, 3.09, 9.51], [9.73, 3.44, 2.03], [0.0, 5.2, 3.34], [7.87, 8.66, 9.05], [8.95, 9.91, 7.03]], "Si": [[6.67, 9.36, 0.93], [4.71, 8.55, 5.61], [1.29, 6.09, 3.86], [10.09, 10.53, 6.06], [7.62, 3.68, 4.93], [9.91, 6.1, 7.37], [4.92, 7.21, 8.09], [7.27, 7.47, 9.94], [0.37, 7.77, 1.78], [2.55, 1.85, 0.75], [2.07, 2.08, 9.16], [5.26, 4.99, 1.74], [8.61, 1.88, 9.53], [3.11, 9.18, 9.43], [10.15, 7.84, 4.64], [1.07, 1.59, 3.06], [7.28, 1.29, 2.87], [4.96, 2.11, 1.95], [10.36, 3.84, 3.52], [0.59, 4.5, 8.72], [0.66, 10.49, 8.54], [9.8, 1.91, 1.4], [2.34, 9.91, 1.19]]}}, "density": {"method": "The volume that VASP's r²SCAN+rVV10 gave after the learned potential's quench.", "known_error": "It was 4% from the measured density (root mean square) in 45 oxide glasses and dense films.", "g_per_cm3": 2.64}, "thermal_conductivity": {"method": "Calculated by the harmonic theory of Allen and Feldman, in r²SCAN+rVV10 without spin, by our plane-wave PAW DFT code. That relaxed the cell's atoms again at its volume, to 0.003 eV/Å, and found its force constants by perturbation theory, at 500 eV and Γ. They were interpolated to 4×4×4 wavevectors, with the long-ranged forces of the Born charges. A mode's diffusivity sums its couplings to the others by the heat flux, and we gave that sum's delta function a Gaussian's standard deviation of 1.4 meV, which is four spacings of the lower half of the modes. The modes have Bose–Einstein statistics, and the structure is frozen at every temperature. Anharmonicity, the long free paths of sound waves, any electrons' heat and a film's interfaces are left out.", "known_error": "It usually reads low, and it failed its check on films. For about 55 bulk oxide glasses at room temperature, it gave a median 0.8 of the measured value, and 0.65 to 1.1 for eight in ten. About a quarter of those were measured as diffusivities, which we multiplied by our own heat capacities. For 19 oxide and nitride films the median was 0.8 too, but that range was 0.5 to 1.6, and it predicted the changes between one laboratory's films no better than assuming none. In–Zn and In–Ga–Zn oxides read 0.45 to 0.75, and no oxide of Hf or Zr could be checked. Other temperatures are nearly unchecked, and the cold values can be much lower still, as Si₃N₄'s was at 100 K.", "at_300_k_w_per_m_k": 0.822, "along_x_y_and_z_at_300_k_w_per_m_k": [0.786, 0.818, 0.861], "by_temperature_w_per_m_k": {"100 K": 0.424, "150 K": 0.584, "200 K": 0.691, "250 K": 0.766, "300 K": 0.822, "400 K": 0.896, "500 K": 0.942, "600 K": 0.972}}, "dielectric_response": {"method": "Perturbation theory in r²SCAN+rVV10 by our DFT code, on a shifted 2×2×2 mesh, with the ions' part from the harmonic modes at Γ. One soft mode can dominate that part in a cell.", "known_error": "These weren't themselves checked against measurements. In 356 oxide cells both constants were a median 2% above those of a method in VASP, whose static constant erred by about 25% against measured oxides. That one was 1.6 to 1.8 times too high for five of nine films with much La or Zr, and only 0.4 to 0.6 of the four highest measured constants, those of Nb₂O₅, SrTa₂O₆, LaLuO₃ and a bismuth borate.", "electronic_dielectric_constant": 2.5, "static_dielectric_constant": 6.6, "mean_born_charges_e": {"Al": 2.72, "Ca": 2.36, "O": -1.71, "Si": 3.1}}, "notes_on_the_results": {"remarks": ["One melt gave no relaxation. The relaxation stalled."]}, "run_times": ["r²SCAN+rVV10 relaxation, perturbation theory with a field and Allen–Feldman sums in our DFT code (101 atoms): 438 s on 16 vCPUs (AMD EPYC)."]}